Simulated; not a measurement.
{"formula": "ZnCr2S4", "space_group": "Fd-3m", "property": "dielectric response", "method": {"name": "PBEsol+U (U = 2.8 eV on Cr) perturbation theory, at 0 K, in its magnetic order", "program": "dft", "known_error": "In our tests of PBEsol on magnetic insulators, nearly all with a U, the electronic permittivity was typically 17% above the measured one (17 crystals, whose mean errors ran from 5 to 40%), and the static one typically 15% off, mostly too high, and at worst by about 43% (19, many measured at room temperature)."}, "notes": ["The indices and the reflectance, at normal incidence, hold well below the gap and above the vibrations, and the polarisability is by Clausius and Mossotti's relation.", "Tensors have x along a and y in the plane of a and b, and a Born tensor is that of the atom at its site's listed position, with a row for each direction of the field.", "The listed frequencies are harmonic, at Γ and transverse, with each degenerate set given once. Stability away from Γ wasn't calculated.", "The remaining notes are on the crystal's structure and ground state.", "r²SCAN can choose the wrong magnetic order, or give one to a crystal that really has none."], "caution": "Some of these results are doubtful; see the notes after them.", "values": {"static_permittivity": 11.5, "electronic_permittivity": 9.45, "ionic_permittivity": 2.1, "refractive_index": 3.07, "principal_refractive_indices": [3.074, 3.074, 3.074], "birefringence": 0.0, "reflectance_below_the_gap": 0.259, "electronic_polarisability_Å3_per_formula_unit": 21.7, "static_permittivity_tensor": [[11.5, 0, 0], [0, 11.5, 0], [0, 0, 11.5]], "electronic_permittivity_tensor": [[9.45, 0, 0], [0, 9.45, 0], [0, 0, 9.45]], "born_charges_e": [{"site": "Zn", "mean": 2.12}, {"site": "Cr", "mean": 1.9, "tensor": [[1.9, 0.54, 0.54], [0.54, 1.9, 0.54], [0.54, 0.54, 1.9]]}, {"site": "S", "mean": -1.48, "tensor": [[-1.48, -0.08, -0.08], [-0.08, -1.48, -0.08], [-0.08, -0.08, -1.48]]}], "infrared_active_frequencies_cm-1": [126, 248, 347, 378], "permittivity_that_each_adds": [0.44, 0.21, 1.09, 0.36], "other_optical_frequencies_cm-1": [130, 132, 206, 245, 256, 284, 303, 318, 321, 339, 374, 379], "highest_polar_longitudinal_frequency_cm-1": 391}, "structure": {"origin_choice": 2, "cell": {"a": 10.002}, "sites": [["Zn", "8a", 0.125, 0.125, 0.125], ["Cr", "16d", 0.5, 0.5, 0.5], ["S", "32e", 0.2596, 0.2596, 0.2596]], "relaxed_in": "r²SCAN", "starting_structure": "a measured one from the Crystallography Open Database"}, "ground_state": {"method": "r²SCAN", "program": "dft", "energy_above_hull_meV_per_atom": 0, "magnetic_order": "ferromagnetic"}, "notes_on_the_results": {"notes": ["Perturbation theory here doesn't take r²SCAN with spin, so the crystal was relaxed again in PBEsol+U, with a U of 2.8 eV on Cr. These results are for that crystal, and the structure that is given is the one from which it began. The new cell is 1.4% smaller, and its gap on the k-mesh is 1.00 eV.", "Of the 2.10 that the ions add to the mean permittivity, 1.09 comes from the vibration at 347 cm⁻¹ (kinetic energy 54% Cr and 46% S), 0.44 from that at 126 cm⁻¹ (51% Zn, 25% S and 24% Cr) and 0.36 from that at 378 cm⁻¹ (60% S and 39% Cr). The polar vibrations' mean frequency, weighted by what each adds and taken over inverse squares, is 222 cm⁻¹.", "The lowest optical vibration's kinetic energy is 51% Zn, 25% S and 24% Cr, and the highest one's 68% S and 32% Cr.", "With so narrow a gap the electronic permittivity can be far off.", "The structure's symmetry forbids piezoelectricity.", "The remaining notes are on the crystal's structure and ground state.", "Without a U, the gap in r²SCAN of a compound with moments on an open d shell can be several times too narrow."]}, "run_times": {"this_property": ["PBEsol+U single point, 2 runs (14 atoms, spin-polarised): 8 s (4×4×4 k-mesh) and 25 s (6×6×6 k-mesh) on 4 vCPUs (Intel Xeon).", "PBEsol+U relaxation (14 atoms, 4×4×4 k-mesh, spin-polarised, 4 steps): 30 s on 4 vCPUs (Intel Xeon).", "PBEsol+U single point with band energies, 2 runs (14 atoms, 6×6×6 k-mesh, spin-polarised): 21 s (bands at 2 k-points) and 27 s (bands at 20 k-points) on 4 vCPUs (Intel Xeon).", "PBEsol+U DFPT Γ-point phonons, permittivity and Born charges with their ground state (14 atoms, 5×5×5 k-mesh, 8×8×8 k-mesh for the field's response in a reduced basis, spin-polarised): 3.4 min on 16 vCPUs (AMD EPYC).", "Together these used 62 vCPU-minutes."]}}